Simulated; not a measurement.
{"formula": "MgP4", "space_group": "P2_1/c", "property": "band gap", "method": {"name": "HSE06, without phonons or spin–orbit coupling, but for the values that name the coupling", "program": "dft", "known_error": "In our tests on 150 semiconductors to which it gave 1 to 4 eV, HSE06 missed the measured gap by 0.3 eV on average, and was up to about 1 eV too narrow in ionic ones."}, "notes": ["HSE06's band edges were sought on its k-mesh, at points where the ground state's bands lie at or near their edges, and where its own levels pointed to a narrower gap. So a place that symmetry doesn't fix is usually taken from those bands, and is only rough.", "Coordinates of k are in the reciprocal axes of the conventional cell."], "values": {"band_gap_eV": 1.2, "gap_type": "indirect", "valence_top_at": "Γ", "conduction_bottom_at": "near k = (0.12, 0, −0.21)", "least_direct_gap_eV": 1.33, "least_direct_gap_at": "Γ", "band_gap_with_spin_orbit_eV": 1.2}, "structure": {"cell": {"a": 5.175, "b": 5.104, "c": 7.56, "beta": 98.77}, "sites": [["Mg", "2a", 0, 0, 0], ["P", "4e", 0.2535, 0.2061, 0.7536], ["P", "4e", 0.3975, 0.6086, 0.0994]], "relaxed_in": "r²SCAN", "starting_structure": "a measured one from the Crystallography Open Database"}, "ground_state": {"method": "r²SCAN", "program": "dft", "energy_above_hull_meV_per_atom": 0, "band_gap_eV": 0.77, "magnetic_order": "none"}, "notes_on_the_results": {"notes": ["At their nearest, the two edges' k-points lie 0.21 Å⁻¹ apart.", "Spin–orbit coupling doesn't change the gap in r²SCAN on this structure, and so is taken not to change HSE06's."]}, "run_times": {"this_property": ["HSE06 single point with band energies (10 atoms, 90 k-points, bands at 1 k-point): 52 s on 16 vCPUs (AMD EPYC).", "r²SCAN+SOC single point with band energies (10 atoms, 90 k-points, with a search for the band edges): 2.2 min on 16 vCPUs (AMD EPYC).", "Together these used 49 vCPU-minutes.", "Of these, the runs added for a study of the band edges with spin–orbit coupling used 35 vCPU-minutes."]}}